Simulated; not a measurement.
{"formula": "Sr2Ag5Al3", "space_group": "Ibam", "property": "relaxed structure and formation energy", "method": {"name": "r²SCAN", "program": "dft", "known_error": "On alloys and other crystals with few anions or none in our tests, it missed measured formation enthalpies by 0.05 eV per atom and volumes by 1.5% on average. Its competing phases and elements may have used any of our builds. Put on one zero, their energies agreed within 0.13 meV per atom in nine of ten, but about one magnetic run in fifty ended in another state."}, "notes": ["A learned potential took the relaxation's first steps, and DFT finished it. No distortion of lower symmetry was looked for, except any that an order of spins or orbitals brings, so the crystal may be unstable against one.", "The hull is built from a list of measured and predicted phases of these elements, in the same method. Most of those were relaxed by a learned potential and then loosely by DFT, which in a few left the potential's cell as it was.", "In our tests the cohesive energies of 22 transition metals missed by 0.4 eV per atom on average, and a compound carries its elements' errors in proportion.", "The states at the Fermi level are averaged over about 0.1 eV.", "A label such as Ag1 counts that element's sites, in the structure's order.", "The formation energy is relative to fcc Sr (ferromagnetic in r²SCAN, unlike the real metal; the moments lower that metal by about 8 meV per Sr atom), fcc Ag and fcc Al.", "Our list of phases has no other structure of this formula, so none was compared."], "values": {"formation_energy_eV_per_atom": -0.231, "energy_above_hull_meV_per_atom": 60, "cohesive_energy_eV_per_atom": 3.1, "band_gap_eV": 0.0, "states_at_fermi_level_per_eV_per_atom": 0.38, "unenhanced_sommerfeld_coefficient_mJ_per_K2_per_mol_of_atoms": 0.89, "density_g_per_cm3": 6.01, "volume_Å3_per_atom": 21.98, "magnetic_order": "none", "dimensions_of_bonding": 3, "is_polar": false, "nearest_neighbours_Å": {"Ag–Al": 2.65, "Sr–Ag": 3.24}, "neighbours": {"Sr": "10 Ag at 3.24 to 3.68 Å and 4 Al (2 at 3.38, 1 at 3.43 and 1 at 3.52 Å)", "Ag1": "4 Al at 2.65 Å, 2 Ag at 3.01 Å and 4 Sr at 3.46 Å", "Ag2": "3 Al (2 at 2.67 and 1 at 2.80 Å), 4 Ag (2 at 2.88 and 2 at 3.01 Å) and 4 Sr (2 at 3.42 and 2 at 3.57 Å)", "Ag3": "3 Al (1 at 2.66 and 2 at 2.72 Å), 2 Ag at 2.88 Å and 4 Sr (2 at 3.24, 1 at 3.29 and 1 at 3.68 Å)", "Al1": "6 Ag (4 at 2.72 and 2 at 2.80 Å) and 2 Al at 3.01 Å", "Al2": "5 Ag (2 at 2.65, 1 at 2.66 and 2 at 2.67 Å) and 4 Sr (2 at 3.38, 1 at 3.43 and 1 at 3.52 Å)"}, "lowest_mixture_of_other_formulas": [{"formula": "Sr2Ag6Al3", "space_group": "R-3c", "share_of_atoms": 0.55, "formation_energy_eV_per_atom": -0.286, "structure_is_by_analogy": true}, {"formula": "SrAg2Al3", "space_group": "P6/mmm", "share_of_atoms": 0.3, "formation_energy_eV_per_atom": -0.302, "structure_is_from": "Alexandria"}, {"formula": "SrAg2", "space_group": "Imma", "share_of_atoms": 0.15, "formation_energy_eV_per_atom": -0.287, "structure_is_from": "the Materials Project"}], "energy_above_that_mixture_meV_per_atom": 60}, "structure": {"cell": {"a": 10.816, "b": 13.505, "c": 6.019}, "sites": [["Sr", "8j", 0.2298, 0.1387, 0], ["Ag", "4a", 0, 0, 0.25], ["Ag", "8g", 0, 0.2925, 0.25], ["Ag", "8j", 0.1753, 0.4076, 0], ["Al", "4b", 0.5, 0, 0.25], ["Al", "8j", 0.0876, 0.8549, 0]], "relaxed_in": "r²SCAN", "before_relaxation": {"source": "a calculated one from the Alexandria database", "space_group": "Ibam", "cell": {"a": 11, "b": 13.213, "c": 6.216}, "sites": [["Sr", "8j", 0.229, 0.1375, 0], ["Ag", "4a", 0, 0, 0.25], ["Ag", "8g", 0, 0.2859, 0.25], ["Ag", "8j", 0.1704, 0.4046, 0], ["Al", "4b", 0.5, 0, 0.25], ["Al", "8j", 0.0953, 0.8579, 0]]}}, "notes_on_the_results": {"notes": ["No lower state came from starting with parallel spins."]}, "run_times": {"relaxation_and_ground_state": ["The learned potential PET-MAD, first guess at the structure, which DFT may not use (20 atoms): 11 s on 4 vCPUs (Intel Xeon).", "r²SCAN single point, 2 runs (20 atoms): 14 s (80 k-points, light settings) and 31 s (24 k-points, spin-polarised) on 4 vCPUs (Intel Xeon).", "r²SCAN single point, 3 runs (20 atoms): from 14 s (80 k-points, spin-polarised, light settings) to 22 s (288 k-points) on 16 vCPUs (Intel Xeon), summing to 54 s.", "r²SCAN relaxation, 2 runs (20 atoms): 23 s (96 k-points, 9 steps) and 46 s (288 k-points, 6 steps) on 16 vCPUs (Intel Xeon).", "r²SCAN single point with band energies (20 atoms, 135 k-points, bands at 116 k-points): 24 s on 16 vCPUs (Intel Xeon).", "Together these used 43 vCPU-minutes."]}}